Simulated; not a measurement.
{"formula": "RbLi2YCl6", "space_group": "R-3", "property": "relaxed structure and formation energy", "method": {"name": "r²SCAN+rVV10", "program": "dft"}, "notes": ["A learned potential took the relaxation's first steps, and DFT finished it. No distortion of lower symmetry was looked for, except any that an order of spins or orbitals brings, so the crystal may be unstable against one.", "The hull is built from a list of measured and predicted phases of these elements, in the same method. Most of those were relaxed by a learned potential and then loosely by DFT, which in a few left the potential's cell as it was.", "In our tests the cohesive energies of 22 transition metals missed by 0.4 eV per atom on average, and a compound carries its elements' errors in proportion.", "The formation energy is relative to bcc Rb, bcc Li, hcp Y (ferromagnetic in r²SCAN+rVV10, unlike the real metal; the moments lower that metal by about 40 meV per Y atom) and Cl₂ molecules.", "Our list of phases has no other structure of this formula, so none was compared.", "The gap of a halide in r²SCAN+rVV10 is typically 25 to 35% too narrow, by our tests."], "structure": {"cell": {"a": 6.509, "c": 23.303}, "sites": [["Rb", "3a", 0, 0, 0], ["Li", "6c", 0, 0, 0.1709], ["Y", "3b", 0, 0, 0.5], ["Cl", "18f", -0.0011, 0.3387, 0.5615]], "relaxed_in": "r²SCAN+rVV10", "before_relaxation": {"source": "a calculated one from the Alexandria database", "space_group": "R-3", "cell": {"a": 6.614, "c": 23.82}, "sites": [["Rb", "3a", 0, 0, 0], ["Li", "6c", 0, 0, 0.1724], ["Y", "3b", 0, 0, 0.5], ["Cl", "18f", 0.0004, 0.3367, 0.5607]]}}, "values": {"formation_energy_eV_per_atom": -2.394, "energy_above_hull_meV_per_atom": 34, "cohesive_energy_eV_per_atom": 4.02, "band_gap_eV": 5.77, "gap_is_direct": false, "least_direct_gap_eV": 5.91, "density_g_per_cm3": 2.34, "volume_Å3_per_atom": 28.5, "magnetic_order": "none", "dimensions_of_bonding": 3, "is_polar": false, "nearest_neighbours_Å": {"Li–Cl": 2.53, "Y–Cl": 2.63, "Rb–Cl": 3.26}, "neighbours": {"Rb": "6 Cl at 3.26 Å", "Li": "6 Cl (3 at 2.53 and 3 at 2.64 Å) [LiCl₆ octahedron, angles 87 to 95°]", "Y": "6 Cl at 2.63 Å [YCl₆ octahedron, angles 87 to 93°]", "Cl": "2 Li at 2.53 and 2.64 Å, 1 Y at 2.63 Å and 1 Rb at 3.26 Å"}, "shortest_distances_of_other_pairs_Å": {"Li–Y": 3.76, "Li–Li": 3.76, "Rb–Li": 3.98}, "lowest_mixture_of_other_formulas": [{"formula": "LiCl", "space_group": "Fm-3m", "share_of_atoms": 0.4, "formation_energy_eV_per_atom": -2.126, "structure_is_from": "the Materials Project"}, {"formula": "RbY2Cl7", "space_group": "Pnma", "share_of_atoms": 0.333, "formation_energy_eV_per_atom": -2.672, "structure_is_from": "the Materials Project"}, {"formula": "Rb2YCl5", "space_group": "Pnma", "share_of_atoms": 0.267, "formation_energy_eV_per_atom": -2.575, "structure_is_from": "Alexandria"}], "energy_above_that_mixture_meV_per_atom": 34}, "notes_on_the_results": {"notes": ["Through its 6 Cl, Li shares edges with 3 Li and 3 Y. Through its 6 Cl, Y shares edges with 6 Li. That count leaves out Rb.", "No moments survive from a start with parallel spins.", "The band gap is indirect, from Γ to the zone-boundary point k = (0, 0.5, 1). The least direct gap lies at a point near k = (0.64, −0.35, 0.33). Here k is in the reciprocal axes of the conventional cell."], "on_the_method": {"known_error": "On compounds with a large volume per atom in our tests, it missed measured formation enthalpies by 0.06 eV per atom and volumes by 1.7% on average. Its competing phases and elements may have used any of our builds. Put on one zero, their energies agreed within 0.13 meV per atom in nine of ten, but about one magnetic run in fifty ended in another state."}}, "run_times": {"relaxation_and_ground_state": ["The learned potential PET-MAD, first guess at the structure, which DFT may not use (10 atoms): 12 s on 4 vCPUs (AMD EPYC).", "r²SCAN+rVV10 single point (10 atoms, 36 k-points, spin-polarised): 11 s on 4 vCPUs (Intel Xeon).", "r²SCAN+rVV10 single point (10 atoms, 196 k-points): 4 s on 16 vCPUs (AMD EPYC).", "r²SCAN+rVV10 relaxation (10 atoms, 36 k-points, 5 steps): 13 s on 4 vCPUs (Intel Xeon).", "r²SCAN+rVV10 single point with band energies (10 atoms, 36 k-points, bands at 51 k-points): 8 s on 16 vCPUs (Intel Xeon).", "r²SCAN+rVV10 single point with band energies, 2 runs (10 atoms, 36 k-points): 9 s (bands at 15 k-points) and 13 s (bands at 40 k-points) on 4 vCPUs (Intel Xeon).", "Together these used 7.1 vCPU-minutes."]}}